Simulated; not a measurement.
{"formula": "Ba4In6O13", "space_group": "Iba2", "property": "band gap under pressure", "method": {"name": "r²SCAN, from cells of slightly less and more volume with the shape and atoms relaxed, at 0 K", "program": "dft", "known_error": "In our tests of r²SCAN on nine mostly stiff crystals without moments, the gap's dE/d ln V was on average 1.0 eV from the measured one and its dE/dP 7 meV per GPa, though a soft crystal's error per GPa can be many times that."}, "notes": ["The remaining notes are on the crystal's structure and ground state.", "The gap of an oxide of Zn, Cd, In or tetravalent Sn in r²SCAN is often half the real one."], "structure": {"cell": {"a": 11.88, "b": 21.009, "c": 5.822}, "sites": [["Ba", "8c", 0.1234, 0.3362, 0], ["Ba", "8c", 0.1313, 0.1559, 0.007], ["In", "8c", 0.1061, 0.4523, 0.5023], ["In", "8c", 0.124, 0.2471, 0.5014], ["In", "8c", 0.1284, 0.0368, 0.5635], ["O", "4a", 0, 0, 0.2895], ["O", "8c", 0.0035, 0.2404, 0.7581], ["O", "8c", 0.0774, 0.4545, 0.8696], ["O", "8c", 0.117, 0.3547, 0.4813], ["O", "8c", 0.1322, 0.1319, 0.4981], ["O", "8c", 0.2195, 0.0351, 0.8968], ["O", "8c", 0.2492, 0.2472, 0.2497]], "relaxed_in": "r²SCAN", "starting_structure": "a calculated one from the Materials Project"}, "values": {"gap_slope_with_pressure_meV_per_GPa": -11.2, "gap_slope_with_log_volume_eV": 1.28, "least_direct_gap_slope_with_log_volume_eV": 1.29, "hydrostatic_bulk_modulus_GPa": 114}, "ground_state": {"method": "r²SCAN", "program": "dft", "energy_above_hull_meV_per_atom": 32, "band_gap_eV": 0.88, "magnetic_order": "none"}, "notes_on_the_results": {"notes": ["With 2% less and more volume (steps of 0.02 in ln V), and the shape and atoms relaxed, the pressure changes by +2.40 and −2.17 GPa, which is a bulk modulus of 114 GPa. Each 1% of volume changes a by 0.33%, b by 0.33% and c by 0.33%.", "The r²SCAN gap changes by −26 meV when squeezed and by +26 meV when stretched, so dE/d ln V is 1.28 eV and dE/dP is −11.2 meV per GPa.", "The gap stays direct, so the least direct gap has nearly the same slope."]}, "run_times": {"this_property": ["r²SCAN relaxation in a fixed cell, 8 runs (46 atoms, 64 k-points): from 74 s (4 steps) to 2.8 min (6 steps) on 16 vCPUs (AMD EPYC), summing to 14 min.", "r²SCAN single point with band energies, 3 runs (46 atoms, 40 k-points, bands at 40 k-points): 51 to 59 s each on 16 vCPUs (AMD EPYC), summing to 2.7 min.", "Together these used 4.4 vCPU-hours."]}}